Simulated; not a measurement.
{"formula": "KHg2Br5", "space_group": "P2_1/m", "property": "relaxed structure and formation energy", "method": {"name": "r²SCAN+rVV10", "program": "dft"}, "notes": ["A learned potential took the relaxation's first steps, and DFT finished it. No distortion of lower symmetry was looked for, except any that an order of spins or orbitals brings, so the crystal may be unstable against one.", "The values with spin–orbit coupling rest on a further run, with no atom moved. All the others leave it out.", "The hull is built from a list of measured and predicted phases of these elements, in the same method. Most of those were relaxed by a learned potential and then loosely by DFT, which in a few left the potential's cell as it was.", "A label such as Hg1 counts that element's sites, in the structure's order.", "The formation energy is relative to bcc K, solid Hg and solid Br₂.", "Our list of phases has no other structure of this formula, so none was compared.", "The gap of a halide in r²SCAN+rVV10 is typically 25 to 35% too narrow, by our tests."], "values": {"formation_energy_eV_per_atom": -0.884, "energy_above_hull_meV_per_atom": 29, "cohesive_energy_eV_per_atom": 2.11, "band_gap_eV": 2.24, "gap_is_direct": false, "least_direct_gap_eV": 2.27, "density_g_per_cm3": 5.31, "volume_Å3_per_atom": 32.81, "magnetic_order": "none", "formation_energy_with_spin_orbit_eV_per_atom": -0.882, "band_gap_with_spin_orbit_eV": 2.2, "least_direct_gap_with_spin_orbit_eV": 2.22, "dimensions_of_bonding": 3, "is_polar": false, "nearest_neighbours_Å": {"Hg–Br": 2.46, "K–Br": 3.46}, "neighbours": {"K": "10 Br at 3.46 to 4.02 Å", "Hg1": "5 Br (2 at 2.46, 2 at 3.15 and 1 at 3.31 Å, the nearest two 172° apart) [1 more Br at 3.82 Å]", "Hg2": "5 Br at 2.51 to 3.04 Å", "Br1": "1 Hg at 2.46 Å and 2 K at 4.02 Å", "Br2": "4 Hg (1 at 2.75, 2 at 3.04 and 1 at 3.31 Å) and 1 K at 3.59 Å", "Br3": "3 Hg (1 at 2.56 and 2 at 3.15 Å) and 1 K at 3.50 Å", "Br4 and Br5": "1 Hg at 2.46 to 2.51 Å and 3 K at 3.46 to 3.84 Å"}, "lowest_mixture_of_other_formulas": [{"formula": "KHgBr3", "space_group": "Pnma", "share_of_atoms": 0.625, "formation_energy_eV_per_atom": -1.136, "structure_is_by_analogy": true}, {"formula": "HgBr2", "space_group": "Cmc2_1", "share_of_atoms": 0.375, "formation_energy_eV_per_atom": -0.542, "structure_is_from": "the Materials Project"}], "energy_above_that_mixture_meV_per_atom": 29}, "structure": {"cell": {"a": 8.347, "b": 6.066, "c": 10.795, "beta": 106.18}, "sites": [["K", "2e", 0.0621, 0.25, 0.2659], ["Hg", "2e", 0.5526, 0.25, 0.8785], ["Hg", "2e", 0.6368, 0.25, 0.4347], ["Br", "2e", 0.2544, 0.25, 0.8665], ["Br", "2e", 0.3929, 0.25, 0.5609], ["Br", "2e", 0.4505, 0.25, 0.2022], ["Br", "2e", 0.8582, 0.25, 0.9235], ["Br", "2e", 0.9295, 0.25, 0.579]], "relaxed_in": "r²SCAN+rVV10", "before_relaxation": {"source": "a guess, made by putting other elements into another crystal's structure, and relaxing or resizing it with learned potentials", "space_group": "P2_1/m", "cell": {"a": 8.442, "b": 6.185, "c": 11.094, "beta": 107.21}, "sites": [["K", "2e", 0.0675, 0.25, 0.2724], ["Hg", "2e", 0.5614, 0.25, 0.875], ["Hg", "2e", 0.6307, 0.25, 0.4358], ["Br", "2e", 0.268, 0.25, 0.8659], ["Br", "2e", 0.3928, 0.25, 0.5601], ["Br", "2e", 0.4415, 0.25, 0.207], ["Br", "2e", 0.8641, 0.25, 0.9216], ["Br", "2e", 0.9263, 0.25, 0.5756]]}}, "notes_on_the_results": {"notes": ["Through its 5 Br, Hg1 shares edges with 2 Hg, and corners with 3 Hg (Hg–Br–Hg 112 to 148°). Through its 5 Br, Hg2 shares edges with 4 Hg, and corners with 3 Hg (Hg–Br–Hg 112 to 170°). That count leaves out K.", "No moments survive from a start with parallel spins.", "The band gap is indirect, from a point near k = (0.22, 0.44, 0.3) to Γ. The least direct gap lies at Γ. Here k is in the reciprocal axes of the conventional cell."], "on_the_method": {"known_error": "On compounds with a large volume per atom in our tests, it missed measured formation enthalpies by 0.06 eV per atom and volumes by 1.7% on average. Its competing phases and elements may have used any of our builds. Put on one zero, their energies agreed within 0.13 meV per atom in nine of ten, but about one magnetic run in fifty ended in another state."}}, "run_times": {"relaxation_and_ground_state": ["The learned potential PET-MAD, first guess at the structure, which DFT may not use (16 atoms): 10 s on 4 vCPUs (Intel Xeon).", "r²SCAN+rVV10 single point (16 atoms, 24 k-points, spin-polarised): 17 s on 16 vCPUs (Intel Xeon).", "r²SCAN+rVV10 single point (16 atoms, 12 k-points): 15 s on 4 vCPUs (Intel Xeon).", "r²SCAN+rVV10 relaxation, 2 runs (16 atoms): 14 s (72 k-points, 2 steps) and 21 s (24 k-points, 9 steps) on 16 vCPUs (Intel Xeon).", "r²SCAN+rVV10 single point with band energies, 4 runs (16 atoms, 24 k-points): from 10 s (bands at 24 k-points) to 36 s (bands at 60 k-points) on 16 vCPUs (Intel Xeon), summing to 70 s.", "r²SCAN+rVV10+SOC single point with band energies (16 atoms, 12 k-points, bands at 11 k-points): 18 s on 16 vCPUs (Intel Xeon).", "Together these used 39 vCPU-minutes."]}}